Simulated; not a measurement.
{"property": "core-level binding energies and their shifts (XPS)", "surface": "bare β-Si₃N₄(0001)", "species": "SiH(NMe2)3 (tris(dimethylamino)silane), adsorbed whole. 2 of its N are each bonded to 1 Si of the surface; its Si is bonded to 1 N of the surface.", "structure_from": "r²SCAN+rVV10 in our DFT code relaxed it, after a search with a learned potential. It's the lowest structure found in which the adsorbate stays whole, but the search also met a lower product of a reaction. In that functional it lies at -3.90 eV from the clean slab and the free adsorbate.", "series": ["Core levels after adsorption of the dimethylaminosilanes on bare β-Si₃N₄(0001), changing the number of amino groups", "Core levels after adsorption of SiH(NMe2)3 on β-Si₃N₄(0001), changing how the surface is ended"], "slab": "The slab was cut from the bulk crystal, with five atomic planes. Its lowest layers are held at the bulk's places, and their cut bonds are capped with H. Its top was annealed with the learned potential PET-MAD-S 1.6, and r²SCAN+rVV10 then chose among several forms. Here its cell has 46 Si, 63 N, 37 H and 6 C in all, on 1.50 nm², which makes 0.67 of the added species per nm². This is the cleaved face, whose threefold Si and twofold N atoms have states in the gap. The crystal's own narrow channels run straight through the slab, to its held back. The clean face is metastable, as a rearranged form of a slab of 123 atoms lies about 1.5 eV lower in r²SCAN+rVV10.", "definition": "A binding energy is the energy that takes one electron out of that atom's core shell, with the other electrons relaxed and the nuclei held, as in the main line of an X-ray photoelectron spectrum (XPS). It counts from the clean face's vacuum level, with the substrate's own lines held where they are on the clean face, as spectra are aligned in practice. A measured spectrum counts from the sample's Fermi level, and so lies several eV lower, so it's the distances between the lines here, the substrate's included, that compare with one. A shift is this line less the other, so that a positive one is a higher binding energy. Its initial-state part is the change in the depth of the shell's Kohn–Sham level without a hole, and its final-state part is the rest, which is negative where the hole is better screened. Satellites, multiplets and vibrations are left out.", "method": "Plane-wave PAW DFT in VASP 6.6.1, in r²SCAN, HSE06 and PBEsol, all on that one structure, with a cutoff of 450 eV, real-space projectors, Gaussian smearing of 0.05 eV, the Γ point, and the Coulomb kernel cut off across the vacuum. The PAW files are Si_GW, N_GW, H and C. Each energy is the difference of two self-consistent total energies, with and without the hole (ΔSCF). The hole is spherical and has no spin, and the rest of the core is frozen. The runs have no spin. The electron leaves the slab. Our own classical correction turns the thin slab, with a hole in every cell, into a thick solid with one hole. It treats the hole as a charge in a layered dielectric (after Komsa and Pasquarello, Phys. Rev. Lett. 110, 095505, 2013), whose permittivity is the slab's own answer to a field in r²SCAN. With a hole the bands' fillings are held, with few or no empty bands, so VASP's warnings of too few bands and of their order are expected. The energy is minimised until a step gains under 3 meV, or for at most 16 steps (twice, if those still gain over 30), in PBEsol from the ground state's orbitals, and then in each other functional from the last one's. That aims at the state which grows out of the ground state, though where the hole pulls an empty level down, electrons can drift into it. Charges are Bader's, from critic2, and count the hole's own. They're only a rough guide to a shift, since a hole makes its atom's basin swell, and the border between two atoms of one element moves easily. So a species' gain of Bader electrons overstates what the hole draws from the slab, most of all where its atom is bonded to the surface. A bond here is a distance within about 0.4 Å of the sum of two covalent radii.", "scale": "The calculation gives only differences, so each functional is made to match one measured line of each element, which no shift depends on: Si 2p3/2 at 107.1 eV in SiH4 gas (our estimate from the 107.3 eV that Ozaki et al., 2016 give for Si 2p, which we take for the doublet's centre); N 1s at 405.52 eV in NH3 gas (as given by Jana and Herbert, 2023); C 1s at 290.84 eV in CH4 gas (as given by Wang and Chong, 2025).", "known_errors": "Our lab check was on OH, water and small molecules on oxides, half of them on TiO₂. r²SCAN missed 14 measured shifts between two lines of one element in one sample by 0.30 eV on average, or 11% of their mean size (HSE06 by 0.31 eV and PBEsol by 0.29 eV), and by 1.1 at most, and had the right sign in 14 of the 14 of 0.2 eV or more. It missed 4 distances between lines of unlike elements by 0.34 eV on average, or 0.16% (HSE06 by 0.26 eV and PBEsol by 0.53 eV), and by 0.5 at most. That met our own marks. It had no case like this one, with such a species on this sort of substrate, so these values' errors may be larger. On the molecules by which we chose the PAW files, r²SCAN's shifts differed on average from those of all-electron PySCF, whose whole core relaxes, by 0.18 eV for Si (7%; 6 molecules; 0.11 eV in the final-state part alone), 0.04 eV for N (1%; 8 molecules; 0.02 eV in the final-state part alone) and 0.05 eV for C (1%; 10 molecules; 0.03 eV in the final-state part alone). In tests on a few insulators and semiconductors, a line moved by 0.03 eV on average and 0.16 at most with the holes twice as far apart, at the same coverage (21 holes, in PBEsol); by 0.03 eV on average and 0.10 at most with a thicker slab (9 holes, in PBEsol); by 0.01 eV on average and 0.08 at most with a finer k-mesh (15 holes, in PBEsol); by 0.03 eV on average and 0.13 at most with a cutoff of 600 eV and exact projectors (9 holes, in r²SCAN). Between our thin slabs of one compound, the distance of the substrate's own lines from each other varies by up to about 0.4 eV (0.7 in SrTiO₃). No shift of a surface species from a free molecule was checked against measurements, and such a one also has the error of the face's vacuum level. The lines are for this coverage, and include the field of the species in the other cells. In three PBEsol tests outside metals, a quarter of the coverage moved a line by 0.14 to 0.37 eV, or 14 to 27% of the species' change to the vacuum level. A line also depends on its structure: bonds 0.02 Å shorter moved one molecule's Hf 4f by 0.22 eV.", "substrate": {"about": "Its own lines are of a hole on one atom near the clean slab's middle, which is only 3 Å under its outermost atoms, moved by their initial-state shifts to the mean of that element's atoms there.", "binding_energy_eV": {"Si 2p3/2": {"r²SCAN": 106.81, "HSE06": 106.81, "PBEsol": 106.73}, "N 1s": {"r²SCAN": 402.64, "HSE06": 402.66, "PBEsol": 402.81}}, "standard_deviation_of_those_atoms'_levels_in_r²SCAN_eV": {"Si": 0.15, "N": 0.25}, "electronic_permittivity_in_the_slab's_middle_in_r²SCAN": 4.3, "change_of_the_vacuum_level_from_the_clean_face's_in_r²SCAN_eV": -1.56}, "lines": [{"line": "Si 2p3/2", "atom": "Si1", "which_is": "Si in SiH(NMe2)3, bonded to H and 3 N, and to N of the surface", "atoms_like_it_with_itself": 1, "bond_lengths_ang": {"H": [1.45], "N": [1.78, 1.93, 1.95], "surface N": [1.97]}, "height_over_the_clean_face's_outermost_heavy_atom_ang": 0.9, "binding_energy_eV": {"r²SCAN": 107.37, "HSE06": 107.45, "PBEsol": 107.23}, "shifts": [{"from": "the substrate's own line", "eV": {"r²SCAN": 0.56, "HSE06": 0.64, "PBEsol": 0.5}, "initial-state_part_in_r²SCAN_eV": 0.71, "final-state_part_in_r²SCAN_eV": -0.15}, {"from": "free SiH(NMe2)3's Si bonded to H and 3 N", "eV": {"r²SCAN": 1.21, "HSE06": 1.24, "PBEsol": 1.14}, "initial-state_part_in_r²SCAN_eV": 2.75, "final-state_part_in_r²SCAN_eV": -1.54}], "in_r²SCAN": {"bader_charge_without_and_with_the_hole_e": [2.91, 2.42], "species'_gain_of_bader_electrons_with_the_hole": 0.41, "correction_for_the_hole's_images_already_included_eV": 2.08}}, {"line": "N 1s", "atom": "N2", "which_is": "N in SiH(NMe2)3, bonded to 2 C and Si, and to Si of the surface", "atoms_like_it_with_itself": 2, "bond_lengths_ang": {"C": [1.5, 1.5], "Si": [1.93], "surface Si": [1.89]}, "height_over_the_clean_face's_outermost_heavy_atom_ang": 1.3, "binding_energy_eV": {"r²SCAN": 405.74, "HSE06": 405.81, "PBEsol": 405.83}, "shifts": [{"from": "the substrate's own line", "eV": {"r²SCAN": 3.11, "HSE06": 3.15, "PBEsol": 3.02}, "initial-state_part_in_r²SCAN_eV": 2.94, "final-state_part_in_r²SCAN_eV": 0.17}, {"from": "free SiH(NMe2)3's N bonded to 2 C and Si", "eV": {"r²SCAN": 1.99, "HSE06": 2.01, "PBEsol": 1.91}, "initial-state_part_in_r²SCAN_eV": 3.54, "final-state_part_in_r²SCAN_eV": -1.55}], "in_r²SCAN": {"bader_charge_without_and_with_the_hole_e": [-1.6, -1.38], "species'_gain_of_bader_electrons_with_the_hole": 0.22, "correction_for_the_hole's_images_already_included_eV": 2.12}}, {"line": "C 1s", "atom": "C3", "which_is": "C in SiH(NMe2)3, bonded to 3 H and N", "atoms_like_it_with_itself": 4, "bond_lengths_ang": {"H": [1.08, 1.09, 1.09], "N": [1.5]}, "height_over_the_clean_face's_outermost_heavy_atom_ang": 1.7, "binding_energy_eV": {"r²SCAN": 291.45, "HSE06": 291.46, "PBEsol": 291.37}, "shifts": [{"from": "free SiH(NMe2)3's C bonded to 3 H and N", "eV": {"r²SCAN": 0.32, "HSE06": 0.33, "PBEsol": 0.27}, "initial-state_part_in_r²SCAN_eV": 1.62, "final-state_part_in_r²SCAN_eV": -1.3}], "in_r²SCAN": {"bader_charge_without_and_with_the_hole_e": [0.3, -0.79], "species'_gain_of_bader_electrons_with_the_hole": 0.16, "range_of_the_like_atoms'_initial-state_shifts_from_this_one_eV": [-0.34, 0.22], "correction_for_the_hole's_images_already_included_eV": 2.14}}, {"line": "C 1s", "atom": "C4", "which_is": "C in SiH(NMe2)3, bonded to 3 H and N", "atoms_like_it_with_itself": 2, "bond_lengths_ang": {"H": [1.1, 1.1, 1.12], "N": [1.43]}, "height_over_the_clean_face's_outermost_heavy_atom_ang": 1.8, "binding_energy_eV": {"r²SCAN": 291.71, "HSE06": 291.73, "PBEsol": 291.64}, "shifts": [{"from": "free SiH(NMe2)3's C bonded to 3 H and N", "eV": {"r²SCAN": 0.56, "HSE06": 0.57, "PBEsol": 0.51}, "initial-state_part_in_r²SCAN_eV": 2.2, "final-state_part_in_r²SCAN_eV": -1.64}], "in_r²SCAN": {"bader_charge_without_and_with_the_hole_e": [0.26, -0.81], "species'_gain_of_bader_electrons_with_the_hole": 0.19, "range_of_the_like_atoms'_initial-state_shifts_from_this_one_eV": [0.0, 0.08], "correction_for_the_hole's_images_already_included_eV": 2.14}}, {"line": "N 1s", "atom": "N5", "which_is": "N in SiH(NMe2)3, bonded to 2 C and Si", "atoms_like_it_with_itself": 1, "bond_lengths_ang": {"C": [1.43, 1.44], "Si": [1.78]}, "height_over_the_clean_face's_outermost_heavy_atom_ang": 2.2, "binding_energy_eV": {"r²SCAN": 404.11, "HSE06": 404.12, "PBEsol": 404.24}, "shifts": [{"from": "the substrate's own line", "eV": {"r²SCAN": 1.48, "HSE06": 1.46, "PBEsol": 1.42}, "initial-state_part_in_r²SCAN_eV": 0.88, "final-state_part_in_r²SCAN_eV": 0.6}, {"from": "free SiH(NMe2)3's N bonded to 2 C and Si", "eV": {"r²SCAN": 0.38, "HSE06": 0.35, "PBEsol": 0.34}, "initial-state_part_in_r²SCAN_eV": 1.51, "final-state_part_in_r²SCAN_eV": -1.13}], "in_r²SCAN": {"bader_charge_without_and_with_the_hole_e": [-1.49, -1.31], "species'_gain_of_bader_electrons_with_the_hole": 0.19, "correction_for_the_hole's_images_already_included_eV": 2.23}}, {"line": "Si 2p3/2", "atom": "Si6", "which_is": "surface Si bonded to 3 N, and to N of the species", "atoms_like_it_with_itself": 1, "bond_lengths_ang": {"N": [1.63, 1.74, 1.78], "species N": [1.89]}, "height_over_the_clean_face's_outermost_heavy_atom_ang": -0.3, "binding_energy_eV": {"r²SCAN": 106.89, "HSE06": 106.92, "PBEsol": 106.81}, "shifts": [{"from": "the substrate's own line", "eV": {"r²SCAN": 0.08, "HSE06": 0.11, "PBEsol": 0.09}, "initial-state_part_in_r²SCAN_eV": 0.13, "final-state_part_in_r²SCAN_eV": -0.05}], "in_r²SCAN": {"bader_charge_without_and_with_the_hole_e": [3.03, 2.91], "correction_for_the_hole's_images_already_included_eV": 1.94}}, {"line": "Si 2p3/2", "atom": "Si7", "which_is": "surface Si bonded to 3 N, and to N of the species", "atoms_like_it_with_itself": 1, "bond_lengths_ang": {"N": [1.68, 1.72, 1.76], "species N": [1.84]}, "height_over_the_clean_face's_outermost_heavy_atom_ang": -0.3, "binding_energy_eV": {"r²SCAN": 107.52, "HSE06": 107.57, "PBEsol": 107.41}, "shifts": [{"from": "the substrate's own line", "eV": {"r²SCAN": 0.72, "HSE06": 0.75, "PBEsol": 0.68}, "initial-state_part_in_r²SCAN_eV": 0.76, "final-state_part_in_r²SCAN_eV": -0.04}], "in_r²SCAN": {"bader_charge_without_and_with_the_hole_e": [3.04, 2.92], "correction_for_the_hole's_images_already_included_eV": 1.96}}, {"line": "N 1s", "atom": "N8", "which_is": "surface N bonded to 2 Si, and to Si of the species", "atoms_like_it_with_itself": 1, "bond_lengths_ang": {"Si": [1.68, 1.73], "species Si": [1.97]}, "height_over_the_clean_face's_outermost_heavy_atom_ang": -0.2, "binding_energy_eV": {"r²SCAN": 402.35, "HSE06": 402.37, "PBEsol": 402.54}, "shifts": [{"from": "the substrate's own line", "eV": {"r²SCAN": -0.29, "HSE06": -0.28, "PBEsol": -0.27}, "initial-state_part_in_r²SCAN_eV": -0.22, "final-state_part_in_r²SCAN_eV": -0.07}], "in_r²SCAN": {"bader_charge_without_and_with_the_hole_e": [-2.25, -1.69], "correction_for_the_hole's_images_already_included_eV": 1.96}}], "agreement_of_the_functionals": {"shifts_whose_sign_they_agree_on": 10, "shifts_whose_sign_they_disagree_on": 0, "other_shifts_within_0.1_eV_of_zero_in_one_or_more": 1, "their_mean_span": "0.08 eV, or 8% of the shifts' mean size"}, "clean_face's_top_atoms'_binding_energies_in_r²SCAN_eV": ["N bonded to 3 Si, 0.0 Å deep: 404.16", "Si bonded to 3 N, 0.5 Å deep: 107.24", "N bonded to 2 Si, 0.2 Å deep: 401.74", "Si bonded to 4 N, 1.6 Å deep: 106.64", "N bonded to 3 Si, 1.7 Å deep: 402.12", "N bonded to 3 Si, 1.7 Å deep: 402.98"], "structure": {"about": "In Å, with z along the outward normal. The atoms with lines are numbered, and the rest of the species and the slab's nearest atoms follow.", "cell_ang": [[13.158, 0.0, 0.0], [-6.579, 11.395, 0.0], [0.0, 0.0, 22.0]], "atoms": ["Si1 0.00 0.00 0.00", "N2 -1.87 0.26 0.38", "C3 -2.22 1.65 0.79", "C4 0.25 -2.66 0.82", "N5 0.28 -1.28 1.21", "Si6 -2.56 -0.54 -1.20", "Si7 1.60 1.65 -1.22", "N8 -0.08 1.59 -1.16", "H 0.14 -0.86 -1.15", "C -2.41 -0.62 1.47", "H -3.29 1.72 0.98", "H -1.96 2.38 0.03", "H -1.68 1.87 1.72", "H -2.21 -1.66 1.25", "H -3.49 -0.46 1.53", "H -1.96 -0.33 2.41", "C 1.32 2.09 1.43", "N 1.62 0.96 0.49", "C 2.81 0.25 1.03", "H 0.49 2.68 1.06", "H 2.20 2.72 1.53", "H 1.07 1.67 2.40", "H 3.68 0.89 0.90", "H 2.96 -0.68 0.48", "H 2.66 0.05 2.09", "C 0.45 -1.17 2.64", "H -0.20 -2.74 -0.20", "H -0.48 -3.27 1.37", "H 1.22 -3.16 0.97", "H 1.42 -1.59 2.97", "H 0.41 -0.14 2.97", "H -0.33 -1.72 3.19", "N -2.01 -2.08 -1.21", "N 2.15 0.78 -2.60", "Si -1.05 1.75 -2.57", "N -2.13 0.39 -2.60", "N 2.34 3.23 -1.01", "N -4.32 -0.59 -0.94", "Si 1.46 -3.00 -1.35", "N 2.45 -1.74 -1.22", "N -4.35 2.23 -1.17", "N 0.32 -3.07 -2.62", "N 4.74 1.77 -1.17", "N 2.31 -4.48 -0.94", "Si -1.45 -2.85 -2.57", "N -2.07 3.16 -2.56", "Si 4.00 3.17 -1.44", "Si 1.62 1.55 -4.08", "Si -2.53 -0.44 -4.09", "N -0.11 1.72 -4.07", "Si -5.12 0.84 -1.43", "Si -5.11 -2.05 -1.43", "Si 1.52 4.67 -1.45", "Si 2.83 -0.85 -2.58", "Si -3.80 2.98 -2.57", "N -0.14 -5.85 -1.17"]}, "run_times": ["the ground state of a slab in VASP, in PBEsol and then r²SCAN and then HSE06, with its answer to a field (152 atoms): 1,422 s on 16 vCPUs (Intel Xeon).", "a core hole of a slab in VASP, in PBEsol and then r²SCAN and then HSE06, 8 runs (152 atoms): 591 to 1,161 s each on 16 vCPUs (AMD EPYC, Intel Xeon)."]}